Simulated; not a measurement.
{"formula": "HfRuIr6", "space_group": "P4/mmm", "property": "Bader charges", "method": {"name": "r²SCAN, with Bader's analysis of the density", "program": "our DFT code", "known_error": "In our tests on over 100 crystals, our DFT code's and VASP's mean charges of an element differed by 0.01 e in the median, and by about 0.3 e at most, in perchlorates, where our DFT code's match a calculation with all the electrons."}, "notes": ["A Bader charge is not an oxidation state: in a salt it's usually smaller, and in an alloy it also counts how the atoms share the space.", "Our own script averages the atoms' charges, and gives any maximum of the density on a bond between two like atoms of a non-metal or metalloid to those atoms.", "Electrons between the atoms, as in an electride, count as an atom's unless the density has a maximum there.", "The values leave out spin–orbit coupling."], "values": {"mean_charges_e": {"Hf": 1.88, "Ru": 0.43, "Ir": -0.38}, "mean_basin_volumes_Å3": {"Hf": 10.8, "Ru": 12.6, "Ir": 15.7}}, "structure": {"cell": {"a": 5.514, "c": 3.876}, "sites": [["Hf", "1a", 0, 0, 0], ["Ru", "1c", 0.5, 0.5, 0], ["Ir", "2f", 0, 0.5, 0], ["Ir", "4k", 0.2598, 0.2598, 0.5]], "relaxed_in": "r²SCAN", "starting_structure": "a calculated one from the Alexandria database"}, "ground_state": {"method": "r²SCAN", "program": "our DFT code", "energy_above_hull_meV_per_atom": 61, "magnetic_order": "none"}, "run_times": {"this_property": ["Our DFT code, r²SCAN single point with Bader charges (8 atoms, 784 k-points): 34 s on 4 vCPUs (AMD EPYC)."]}}